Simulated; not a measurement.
{"formula": "CaLa2Au3", "space_group": "Cmmm", "property": "optical response and colour of a metal", "method": {"name": "r²SCAN", "program": "dft", "known_error": "In our tests on 21 metals, its reflectance near 633 nm missed the measured one by 4 percentage points in the median, but by 19 to 28 in copper, TiN and AuAl₂, and in an earlier test by 38 in VN."}, "notes": ["The spectrum is that of independent particles, without local fields or spin–orbit coupling. The free electrons' damping isn't calculated, but taken as 0.1 eV. The transitions between bands are smeared by 0.1 eV, and their lifetimes, which would smooth peaks and dips, are left out.", "A reflectance is a flat surface's at normal incidence, and the colour is that of its mirror reflection in daylight. They and ε are means over polarisations. The film is free-standing and has that mean ε, and the sunlight is AM1.5G. The sphere is far smaller than the wavelength, and a value for a range is a mean over photon energy. The dip is the lowest clear local minimum from 390 to 750 nm, and its place is only rough.", "r²SCAN puts the filled d bands of Au too high, so any transitions from them begin too low, in a true metal by some tenths of an eV. r²SCAN misplaces the f levels of La, so the transitions from or to them are unreliable.", "The lowest plasmon is taken as the first energy at which ε₁ rises through zero with an ε₂ under 2, or under 5 if that zero is sharp. The strongest peak of energy loss can lie far higher. Over 8 eV ε₁ often grazes zero, so the plasmon can be many eV wide, and another zero could have counted. Its energy hasn't been tested against measurement."], "values": {"unscreened_plasma_energy_of_free_electrons_eV": 4.66, "least_unscreened_plasma_energy_over_polarisations_eV": 3.94, "polarisation_of_plasmon_and_onset": "along c", "lowest_plasmon_eV": 11.19, "interband_onset_eV": null, "reflectance_percent": {"450 nm": 41, "550 nm": 65, "633 nm": 60, "650 nm": 59}, "permittivity_at_633_nm": {"ε1": -7.2, "ε2": 13}, "dip_in_reflectance": {"wavelength_nm": 400, "reflectance_percent": 20}, "interband_ε2": {"0.5 eV": 61, "0.75 eV": 40, "1 eV": 26, "1.25 eV": 17, "1.5 eV": 13, "2 eV": 13, "3 eV": 3.4, "5 eV": 7.8}, "plasmonic_quality_−ε1/ε2_at_633_nm": 0.54, "colour_CIELAB": {"L*": 83, "a*": -9, "b*": 22, "C*": 24}, "sunlight_absorbed_by_an_opaque_piece_percent": 36, "daylight_through_a_10_nm_film_percent": 42, "width_of_hyperbolic_range_eV": 0.0, "absorption_of_a_small_sphere_in_water_um2_per_um3": {"400 to 700 nm": 37, "700 to 1350 nm": 6.6}, "mean_interband_ε2_from_800_to_2500_nm": 29}, "structure": {"cell": {"a": 5.26, "b": 15.951, "c": 3.705}, "sites": [["Ca", "2a", 0, 0, 0], ["La", "4i", 0, 0.3389, 0], ["Au", "2c", 0.5, 0, 0.5], ["Au", "4j", 0, 0.1732, 0.5]], "relaxed_in": "r²SCAN", "starting_structure": "a calculated one from the Alexandria database"}, "ground_state": {"method": "r²SCAN", "program": "dft", "energy_above_hull_meV_per_atom": 47, "magnetic_order": "none"}, "notes_on_the_results": {"notes": ["The free electrons' plasma energy is 4.66 eV (4.8 along a, 3.9 along b and 5.1 along c). The plasmon is given for light polarised along c, where the crystal conducts best. That polarisation's ε₁ first rises through zero at 2.92 eV, but with an ε₂ of 3.7 that is too damped to count as a plasmon. With such a loss a zero counts only if its width is under a fifth of its energy, and this one's width is 0.62 eV. The lowest zero that is sharp, or has little loss, is the plasmon at 11.19 eV.", "Up to 8 eV, the mean ε₂ of the transitions between bands has a local peak of 9.5 at 4.6 eV. For light polarised along c, the ε₂ of the transitions between bands is already over 1 at 0.3 eV, the lowest energy that is looked at, so no onset is given. A clear window, in which it stays under 1 just above the plasmon, is looked for only where the plasmon lies under 5 eV.", "At 633 nm, depending on the polarisation, it reflects 61% along a, 59% along b and 62% along c, a contrast of 3 points.", "Between 0.5 and 5 eV, a small sphere of it in water absorbs with its most prominent peak at 2.69 eV, where its cross-section for each volume is 68 μm² per μm³ and ε is −2.4 + 3.6i for the polarisation that absorbs most. The sphere's plasmon needs ε₁ near −3.5 and a small ε₂.", "From 5.47 eV to 5.98 eV, ε₁ is negative for one polarisation and positive for another, and that is the widest of several such stretches. But to count as hyperbolic it has to be larger in size than ε₂ in both, and no such range is 0.05 eV wide. Within that stretch it comes nearest at 5.94 eV, where ε is 0.23 + 6.8i along a, −0.19 + 6.2i along b and −0.14 + 6.6i along c."]}, "run_times": {"this_property": ["r²SCAN single point with independent-particle optics (6 atoms, 384 k-points, 192-point k-mesh for the optics, 120 bands, k·p interpolation between the k-points): 58 s on 4 vCPUs (AMD EPYC)."]}}